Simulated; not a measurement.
{"title": "Dissociative adsorption, on bare α-quartz SiO₂(0001), closed by siloxane bridges: Hf(NEtMe)₄ dissociates at its bond to NEtMe", "sort": "dissociative adsorption", "process": "Steps of this sort occur in chemical vapour and atomic layer deposition. These molecules and this surface are one of many combinations that were calculated for comparison, and need not be a working process.", "equation": "Hf(NEtMe)₄ → Hf(NEtMe)₃* + NEtMe*", "notation": "A star marks what is bound to the surface. NEtMe is ethylmethylamido.", "surface": "bare α-quartz SiO₂(0001), closed by siloxane bridges", "molecules": ["Hf(NEtMe)₄, tetrakis(ethylmethylamido)hafnium (TEMAH)"], "series": [{"series": "on several surfaces: Hf(NEtMe)₄ dissociates at its bond to NEtMe", "what_changes": "the surface", "here": "bare α-quartz SiO₂(0001), closed by siloxane bridges"}, {"series": "on bare α-quartz SiO₂(0001), closed by siloxane bridges: HfL₄ dissociates at its bond to L", "what_changes": "the ligand L", "here": "NEtMe"}], "method": {"slab": "The slab was cut from the bulk crystal, with five planes of Si. Its lowest layers are held at the bulk's places, and their cut bonds are capped with OH. Its top was annealed with the learned potential PET-MAD-S 1.6, and r²SCAN+rVV10 then chose among several forms. The cell has r²SCAN+rVV10's own lattice constants. Its highest filled level lies at its back. For this record DFT relaxed all but the 56 held atoms of the slab's 126 (Si₃₅H₁₄O₇₇), in a periodic cell of 12.88 by 12.88 Å at 120° (1.44 nm²) that is 30 Å high.", "dft": "Plane-wave PAW DFT in our DFT code, with a cutoff of 540 eV (around which the plane waves fade out), the Γ point alone, Gaussian smearing of 0.01 eV and a dipole correction. Each gas is one molecule in a box, at the same cutoff. Structures were converged on r²SCAN+rVV10's own forces, to 0.03 eV/Å unless a doubt says otherwise, by our optimiser, in which a learned potential only chooses the next point. Each energy is then a single point with a search for lower electronic states, magnetic ones included. The values in HSE06-D3(BJ), rev-vdW-DF2, RPBE and ωB97M-V are such single points on r²SCAN+rVV10's structures, and not those methods' own minima or saddles. RPBE has no dispersion term, so can put a state that dispersion binds, as it does a large adsorbed molecule, far too high.", "search": "Paths were searched with the potential PET-MAD (PET-MAD-S 1.6, learned from r²SCAN without spin), with D3(BJ) added. From 4 choices of reacting atoms it relaxed 224 poses with the bonds half made, tried to climb from 44 of them to saddles, and drove the bonds from 52 other starts, and found 25 paths, repeats included. A second learned potential made 182 further searches for saddles and relaxed 200 poses of the adsorbed gas. The path that is given began as the second potential's proposal. 4 of the lowest paths were then tried in DFT. The record gives one that runs downhill from the gas if there is one, and otherwise the lowest, preferring those without side reactions. Each saddle has a negative curvature in DFT, and was followed down on both sides. A lower path, or another reaction altogether, may exist. Any barrier between the gas and the path's start wasn't searched for in DFT.", "zero_point_terms": "They are harmonic, from the vibrations of 18 atoms at and around the reacting bonds, with all the others held. Each is for r²SCAN+rVV10's own states, and needn't suit a method whose value is between others. None is given for a value whose free molecule isn't wholly among those atoms.", "warnings": "The optimiser's points go through the program's interface for dynamics, which can warn of a trajectory's energy whenever the search jumps to an unrelated structure. A real change of electronic state at a given structure shows against its single point, and is then listed as a doubt."}, "known_errors": ["This sort of step missed our check against measurements. Against 2 measured activation energies of water's and methanol's sticking on Si(001), with zero-point terms added, r²SCAN+rVV10 was off by 0.45 eV on average (123% of their mean size), and too low in each. On the same structures the error was 0.27 eV (74%) in HSE06-D3(BJ), 0.33 eV (92%) in rev-vdW-DF2, 0.15 eV (40%) in RPBE. An apparent activation energy of sticking is only a rough measure of the saddle's energy from the gas. No precursor was checked.", "In 97 random steps of this kind, searched with one potential, a second search with twice the tries found a path more than 0.1 eV lower, or one with no barrier, in 16, where barriers averaged 0.9 eV. Three slower ones hadn't ended, and neither search can find a mechanism that wasn't among its routes.", "On our structures, mostly of non-metals, VASP's single points repeated 133 of r²SCAN+rVV10's barriers to 0.008 eV on average (1% of their mean size), and 159 reaction energies to 0.012 eV (1%). A finer k-mesh moved such values by under 0.01 eV on average (under 1%), and by 0.17 eV at most.", "Energies are electronic ones, extrapolated to no smearing, with no zero-point, thermal or entropy terms and no spin–orbit coupling. They hold for this slab and coverage, and the slab's size wasn't varied for this case."], "doubts": ["This face is a dense and perfect network, which holds both Si atoms of an opened bridge close together. So a high energy here is probably mostly strain, and says little about an amorphous film's siloxane bridges."], "reacting_bonds": {"site_and_mechanism": "with the molecule's Hf brought to an O atom bonded to two Si, and its N to a Si atom bonded to four O, across the bond between those", "bonds_to_form": ["Hf127–O76", "N142–Si69"], "bonds_to_break": ["Hf127–N142", "O76–Si69"]}, "outcome": "One saddle was found on the path.", "values": [{"quantity": "barrier", "definition": "The energy of the saddle less that of the adsorbed complex. The path itself starts 0.23 eV above the latter, and no barrier between those two was calculated.", "eV": {"r²SCAN+rVV10": 3.23, "HSE06-D3(BJ)": 3.2, "rev-vdW-DF2": 3.1, "RPBE": 4.13, "ωB97M-V": 3.07}, "agreement": "The slab's 4 methods with dispersion span 0.16 eV, or 5% of r²SCAN+rVV10's value.", "zero_point_term_to_add_eV": {"r²SCAN+rVV10": 0.02}}, {"quantity": "saddle's energy from the gas", "definition": "The energy of the saddle less that of the reactants apart. It's negative where the saddle lies below the gas's level.", "eV": {"r²SCAN+rVV10": 2.45, "HSE06-D3(BJ)": 2.27, "rev-vdW-DF2": 2.43, "RPBE": 4.68, "ωB97M-V": 2.2}, "agreement": "The slab's 4 methods with dispersion agree on the sign, and span 0.25 eV, or 10% of r²SCAN+rVV10's value. RPBE, without dispersion, has the same sign as r²SCAN+rVV10."}, {"quantity": "reverse barrier", "definition": "The energy of the saddle less that of the path's end.", "eV": {"r²SCAN+rVV10": 0.02, "HSE06-D3(BJ)": 0.04, "rev-vdW-DF2": 0.03, "RPBE": 0.14, "ωB97M-V": 0.02}, "agreement": "The slab's 4 methods with dispersion span 0.02 eV.", "zero_point_term_to_add_eV": {"r²SCAN+rVV10": -0.01}}, {"quantity": "largest rise", "definition": "Each method's own largest rise from one state to a later one, between the reactants and the products, among the states that it calculated. In r²SCAN+rVV10 it's from the adsorbed complex to the saddle.", "eV": {"r²SCAN+rVV10": 3.23, "HSE06-D3(BJ)": 3.2, "rev-vdW-DF2": 3.1, "RPBE": 4.68, "ωB97M-V": 3.07}, "agreement": "The slab's 4 methods with dispersion span 0.16 eV, or 5% of r²SCAN+rVV10's value.", "zero_point_term_to_add_eV": {"r²SCAN+rVV10": 0.02}}, {"quantity": "adsorption energy", "definition": "The energy of the adsorbed complex less that of the reactants apart. It's negative where the gas binds, before it reacts. Only places near the reacting sites were searched.", "eV": {"r²SCAN+rVV10": -0.78, "HSE06-D3(BJ)": -0.94, "rev-vdW-DF2": -0.67, "RPBE": 0.55, "ωB97M-V": -0.88}, "agreement": "The slab's 4 methods with dispersion agree on the sign, and span 0.27 eV, or 35% of r²SCAN+rVV10's value. RPBE, without dispersion, has the opposite sign to r²SCAN+rVV10."}, {"quantity": "reaction energy"}, {"quantity": "reaction energy to the lowest product found"}], "notes": ["No rate is given, since the barrier or the vibrations that were calculated don't support one."], "states": {"about": "All of these are r²SCAN+rVV10's, unless a key names another method. An atom's number is its place in the cell, and a bonded neighbour is any atom within about 1.3 times the sum of the covalent radii, which at a saddle can be a mere contact. Energies count from the surface before the step, with any arriving gas far away. An imaginary wavenumber is from DFT's curvature along a direction that the optimiser's model gave, so its size is a lower limit. A slab's gap and edges are those of the whole thin slab at its k-points, surface states and underside included, so they aren't the material's own. Where a molecule has no bound empty level, its LUMO is a state of its box. The dipole is the whole cell's, and is positive where its positive end is on top.", "in_order": [{"state": "the surface before the step", "is": "a minimum", "lengths_Å": {"O76–Si69": 1.6}, "bonded_neighbours_Å": {"Si69": "O76 1.60, O125 1.61, O81 1.61, O60 1.62", "O76": "Si69 1.60, Si91 1.61"}, "bader_charges_e": {"Si69": 3.35, "O76": -1.67}, "gap_eV": {"r²SCAN+rVV10": 6.53, "HSE06-D3(BJ)": 7.72}, "band_edges_from_the_vacuum_eV": {"r²SCAN+rVV10": {"highest_filled": -8.78, "lowest_empty": -2.26}, "HSE06-D3(BJ)": {"highest_filled": -9.71, "lowest_empty": -1.99}}, "dipole_e_Å": -0.36}, {"state": "the arriving gas", "is": "a molecule of HfC₁₂H₃₂N₄", "lengths_Å": {"Hf127–N142": 2.03}, "bonded_neighbours_Å": {"Hf127": "N142 2.03, N130 2.04, N166 2.05, N154 2.05", "N142": "C141 1.45, C143 1.45, Hf127 2.03"}, "bader_charges_e": {"Hf127": 2.41, "N142": -1.27}, "homo_lumo_gap_eV": {"r²SCAN+rVV10": 4.32, "HSE06-D3(BJ)": 4.78}}, {"state": "the adsorbed complex", "is": "a minimum off the path, the lowest that was found with the gas whole, which may lie at another site", "energy_eV": -0.78, "lengths_Å": {"Hf127–N142": 2.03, "H145–Si70": 3.02, "H135–O76": 2.55}, "bonded_neighbours_Å": {"Si70": "O77 1.60, O126 1.61, O82 1.61, O61 1.62", "O76": "Si69 1.60, Si91 1.61", "Hf127": "N142 2.03, N154 2.04, N130 2.05, N166 2.05", "H135": "C129 1.10", "N142": "C141 1.45, C143 1.45, Hf127 2.03", "H145": "C140 1.09"}, "bader_charges_e": {"Si70": 3.35, "O76": -1.68, "Hf127": 2.4, "H135": -0.01, "N142": -1.27, "H145": -0.01, "sum over the atoms from the gas": 0.03}, "gap_eV": {"r²SCAN+rVV10": 2.37, "HSE06-D3(BJ)": 3.24}, "dipole_e_Å": -0.42}, {"state": "the path's start", "is": "a minimum", "energy_eV": -0.55, "lengths_Å": {"Hf127–O76": 5.23, "N142–Si69": 5.04, "Hf127–N142": 2.03, "O76–Si69": 1.6}}, {"state": "the saddle", "is": "a saddle", "energy_eV": 2.45, "lengths_Å": {"Hf127–O76": 2.05, "N142–Si69": 1.73, "Hf127–N142": 3.88, "O76–Si69": 2.68}, "angles_deg": {"N142–Hf127–O76": 60, "Si69–O76–Hf127": 117, "Hf127–N142–Si69": 83, "O76–Si69–N142": 97}, "imaginary_wavenumber_per_cm": 37, "bonded_neighbours_Å": {"Si69": "O125 1.59, O81 1.64, O60 1.75, N142 1.73", "O76": "Si91 1.60, Hf127 2.05", "Hf127": "N166 2.02, N130 2.02, N154 2.04, O76 2.05", "N142": "C143 1.46, C141 1.47, Si69 1.73"}, "bader_charges_e": {"Si69": 3.27, "O76": -1.54, "Hf127": 2.44, "N142": -1.53, "sum over the atoms from the gas": 0.04}, "gap_eV": {"r²SCAN+rVV10": 3.16, "HSE06-D3(BJ)": 4.06}, "dipole_e_Å": 0.29}, {"state": "the path's end", "is": "a minimum", "energy_eV": 2.43, "lengths_Å": {"Hf127–O76": 2.01, "N142–Si69": 1.71, "Hf127–N142": 4.15, "O76–Si69": 3.0}, "bonded_neighbours_Å": {"Si69": "O125 1.60, O81 1.64, O60 1.72, N142 1.71", "O76": "Si91 1.60, Hf127 2.01", "Hf127": "O76 2.01, N166 2.02, N130 2.02, N154 2.04", "N142": "C143 1.46, C141 1.47, Si69 1.71"}, "bader_charges_e": {"Si69": 3.27, "O76": -1.52, "Hf127": 2.45, "N142": -1.54, "sum over the atoms from the gas": 0.02}, "gap_eV": {"r²SCAN+rVV10": 3.09, "HSE06-D3(BJ)": 3.99}, "dipole_e_Å": 0.26}]}, "structures": {"about": "Positions in Å of the reacting groups and the atoms that hold them, with the vacuum along +z. The slab is periodic in its plane, so two bonded atoms may be printed a cell apart. The minima and saddles are r²SCAN+rVV10's.", "the path's start": "O60 6.78 5.03 11.69; Si69 6.91 5.10 13.30; O76 7.94 6.25 13.71; O81 5.46 5.38 13.93; Si91 7.86 7.80 13.29; O125 7.44 3.68 13.84; Hf127 6.71 5.68 18.75; C128 6.35 9.69 17.87; C129 6.96 8.38 17.37; N130 6.12 7.21 17.56; C131 4.88 7.26 16.80; H132 5.46 9.96 17.31; H133 6.06 9.60 18.93; H134 7.06 10.51 17.78; H135 7.91 8.21 17.90; H136 7.22 8.50 16.31; H137 4.36 6.30 16.86; H138 4.18 8.03 17.17; H139 5.07 7.47 15.74; C140 7.12 2.12 17.07; C141 6.45 3.48 16.90; N142 5.79 3.99 18.09; C143 4.60 3.26 18.46; H144 6.37 1.33 17.22; H145 7.78 2.13 17.94; H146 7.70 1.86 16.19; H147 7.22 4.21 16.59; H148 5.74 3.44 16.06; H149 3.89 3.21 17.62; H150 4.11 3.76 19.30; H151 4.81 2.22 18.77; C152 10.35 5.64 16.87; C153 9.72 4.85 18.02; N154 8.76 5.61 18.80; C155 9.39 6.56 19.69; H156 10.85 6.54 17.23; H157 9.58 5.94 16.15; H158 11.08 5.03 16.34; H159 9.23 3.96 17.61; H160 10.52 4.47 18.68; H161 8.64 7.09 20.29; H162 9.97 7.33 19.16; H163 10.08 6.06 20.39; C164 5.65 4.45 22.45; C165 6.59 5.40 21.71; N166 5.98 6.12 20.60; C167 5.00 7.11 21.01; H168 6.18 3.93 23.25; H169 5.24 3.71 21.76; H170 4.82 4.99 22.90; H171 7.44 4.82 21.32; H172 7.02 6.12 22.43; H173 5.44 7.82 21.73; H174 4.12 6.66 21.49; H175 4.66 7.67 20.15", "the saddle": "O60 6.33 4.32 12.14; Si69 6.37 4.57 13.87; O76 7.80 6.66 14.76; O81 5.19 5.72 13.77; Si91 7.86 7.78 13.62; O125 7.95 4.37 13.90; Hf127 7.61 7.16 16.74; C128 9.81 10.40 18.07; C129 9.37 9.64 16.82; N130 8.00 9.14 16.87; C131 7.02 10.21 16.95; H132 9.21 11.31 18.21; H133 9.70 9.79 18.97; H134 10.85 10.70 17.97; H135 10.04 8.78 16.68; H136 9.49 10.28 15.94; H137 6.02 9.84 16.71; H138 6.96 10.65 17.96; H139 7.26 11.02 16.25; C140 7.11 3.22 17.58; C141 6.86 2.90 16.11; N142 6.02 3.89 15.41; C143 4.74 3.99 16.10; H144 6.24 3.04 18.20; H145 7.42 4.27 17.72; H146 7.92 2.59 17.95; H147 7.81 2.82 15.60; H148 6.38 1.92 16.05; H149 4.23 3.01 16.14; H150 4.08 4.70 15.63; H151 4.90 4.33 17.12; C152 10.15 4.92 16.60; C153 9.96 5.41 18.02; N154 8.93 6.42 18.11; C155 8.88 7.00 19.44; H156 10.48 5.73 15.95; H157 9.22 4.53 16.18; H158 10.89 4.12 16.55; H159 9.71 4.56 18.68; H160 10.91 5.82 18.40; H161 8.20 7.86 19.47; H162 9.87 7.36 19.75; H163 8.54 6.28 20.19; C164 4.41 6.00 19.29; C165 5.31 7.16 18.87; N166 5.73 7.13 17.48; C167 4.66 7.44 16.55; H168 4.09 6.13 20.33; H169 4.96 5.06 19.23; H170 3.52 5.93 18.67; H171 6.19 7.17 19.51; H172 4.78 8.11 19.06; H173 4.22 8.43 16.78; H174 3.85 6.71 16.58; H175 5.03 7.47 15.52", "the path's end": "O60 6.28 4.18 12.12; Si69 6.40 4.53 13.80; O76 8.00 6.81 14.91; O81 5.24 5.68 13.77; Si91 7.95 7.83 13.68; O125 7.99 4.67 13.72; Hf127 7.75 7.34 16.84; C128 9.79 10.70 18.03; C129 9.32 9.91 16.81; N130 7.98 9.35 16.93; C131 6.94 10.36 17.04; H132 9.17 11.58 18.20; H133 9.76 10.08 18.93; H134 10.82 11.05 17.88; H135 10.03 9.10 16.63; H136 9.36 10.56 15.92; H137 5.96 9.91 16.90; H138 6.94 10.86 18.01; H139 7.07 11.13 16.27; C140 7.39 3.34 17.51; C141 7.21 3.00 16.03; N142 6.19 3.80 15.34; C143 4.94 3.76 16.08; H144 6.57 2.98 18.13; H145 7.49 4.42 17.68; H146 8.30 2.86 17.87; H147 8.17 3.15 15.55; H148 6.97 1.93 15.95; H149 4.52 2.75 16.12; H150 4.19 4.43 15.65; H151 5.11 4.10 17.09; C152 10.36 5.17 16.68; C153 10.15 5.65 18.10; N154 9.11 6.65 18.19; C155 9.05 7.23 19.52; H156 10.70 5.99 16.04; H157 9.44 4.78 16.24; H158 11.11 4.38 16.64; H159 9.91 4.79 18.75; H160 11.09 6.06 18.49; H161 8.33 8.05 19.56; H162 10.02 7.65 19.82; H163 8.76 6.49 20.28; C164 4.65 5.82 19.30; C165 5.44 7.07 18.93; N166 5.87 7.13 17.54; C167 4.76 7.36 16.62; H168 4.34 5.87 20.35; H169 5.27 4.92 19.18; H170 3.76 5.70 18.69; H171 6.33 7.12 19.57; H172 4.84 7.96 19.16; H173 4.20 8.27 16.89; H174 4.05 6.53 16.59; H175 5.13 7.49 15.60"}, "run_times": ["search for the step's paths with the learned potential PET-MAD and D3(BJ) (175 atoms): 19,459 s on 16 vCPUs (Intel Xeon).", "first guesses at the step's saddles with the learned potential PET-MAD and D3(BJ) (175 atoms): 652 s on 16 vCPUs (Intel Xeon).", "searches for saddles and their ends with a learned potential, and not DFT, 3 runs (175 atoms): 49 to 416 s each on one shared H100.", "turning groups about their bonds, with no energies: 3 s on 4 vCPUs (AMD EPYC).", "relaxations with a learned potential, and not DFT, 2 runs (175 atoms): 47 to 56 s each on one shared H100.", "checks of the proposed structures with the learned potential PET-MAD and D3(BJ), 2 runs (175 atoms): 61 to 164 s each on 8 vCPUs (AMD EPYC, Intel Xeon).", "r²SCAN+rVV10 relaxation in our DFT code, with the learned potential PET-MAD choosing the steps, 9 runs (126 to 175 atoms): 92 to 567 s each on 16 vCPUs (AMD EPYC, Intel Xeon).", "r²SCAN+rVV10 single point in our DFT code, with a search for lower electronic states, 12 runs (126 to 175 atoms): 100 to 167 s each on 16 vCPUs (AMD EPYC, Intel Xeon).", "r²SCAN+rVV10 relaxation of a molecule in our DFT code, with the learned potential PET-MAD choosing the steps (49 atoms): 60 s on 16 vCPUs (AMD EPYC).", "r²SCAN+rVV10 single point of a molecule in our DFT code, with a search for lower electronic states (49 atoms): 68 s on 16 vCPUs (AMD EPYC).", "r²SCAN+rVV10 search for saddles and their ends in our DFT code, with the learned potential PET-MAD choosing the steps (175 atoms): 1,668 s on 16 vCPUs (AMD EPYC).", "search for the lowest product with the learned potential PET-MAD and D3(BJ) (175 atoms): 1,629 s on 16 vCPUs (AMD EPYC).", "rev-vdW-DF2 single point in our DFT code, with a search for lower electronic states, 2 runs (126 to 175 atoms): 51 to 54 s each on 16 vCPUs (AMD EPYC).", "RPBE single point in our DFT code, with a search for lower electronic states, 2 runs (126 to 175 atoms): 34 to 54 s each on 16 vCPUs (AMD EPYC).", "HSE06-D3(BJ) single point in our DFT code, with a search for lower electronic states, 2 runs (126 to 175 atoms): 15 to 16 s each on one H200.", "ωB97M-V single point in our DFT code, with a search for lower electronic states, 2 runs (126 to 175 atoms): 30 to 33 s each on one H200.", "rev-vdW-DF2 single point of a molecule in our DFT code, with a search for lower electronic states (49 atoms): 34 s on 16 vCPUs (AMD EPYC).", "RPBE single point of a molecule in our DFT code, with a search for lower electronic states (49 atoms): 22 s on 16 vCPUs (AMD EPYC).", "HSE06-D3(BJ) single point of a molecule in our DFT code, with a search for lower electronic states (49 atoms): 12 s on one H200.", "ωB97M-V single point of a molecule in our DFT code, with a search for lower electronic states (49 atoms): 25 s on one H200.", "rev-vdW-DF2 single points on 3 structures in our DFT code, with a search for lower electronic states (175 atoms): 209 s on 16 vCPUs (AMD EPYC).", "RPBE single points on 3 structures in our DFT code, with a search for lower electronic states (175 atoms): 190 s on 16 vCPUs (AMD EPYC).", "HSE06-D3(BJ) single points on 3 structures in our DFT code, with a search for lower electronic states (175 atoms): 52 s on one H200.", "ωB97M-V single points on 3 structures in our DFT code, with a search for lower electronic states (175 atoms): 105 s on one H200.", "r²SCAN+rVV10 force constants by finite differences in our DFT code, 5 runs (49 to 175 atoms): 319 to 1,655 s each on 16 vCPUs (AMD EPYC)."]}